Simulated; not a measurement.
{"formula": "Cd2Si2AsP3", "space_group": "C2", "property": "phonon spectrum", "method": {"name": "harmonic phonons by finite displacements in r²SCAN", "program": "The DFT code for the forces and phonopy 4.13 for the dynamical matrices, with our own scripts for the force constants, their interpolation and the sums", "known_error": "In our tests of r²SCAN on insulators without moments, the highest optical frequency at Γ, without any longitudinal shift, was typically 1.3% from the measured one (91 crystals) and the entropy at 298 K 1.2% (62), with nine in ten within about 6 and 4%, but one soft polar mode was 30% too low. Those tests had phonopy's usual interpolation, and not this one, which hasn't been tested against measurement. It's least sure for the softest sound waves, which it can make too stiff or too soft, and so for the displacements, above all in layers, chains or molecules."}, "notes": ["The force constants are from frozen waves at 6 distinct wavevectors, on a superlattice that is at least 11 Å across.", "The LO–TO splitting is from Born charges and ε∞ found by perturbation theory with r²SCAN.", "The optical frequencies at Γ are without the shift of the longitudinal modes.", "The sums over the modes are given whether or not the crystal survives to each temperature, and leave out anharmonicity and thermal expansion.", "An instability between the calculated wavevectors could be missed, as could a weak one to a uniform strain.", "The Debye temperature is that of a Debye spectrum with the same mean frequency, and can lie far from the usual one, which rests on the sound waves.", "Wavevectors q are in the reciprocal axes of the conventional cell.", "The remaining notes are on the crystal's structure and ground state.", "The gap in r²SCAN is typically 20 to 30% too narrow, by our tests."], "values": {"has_imaginary_modes": false, "highest_frequency_cm-1": 497, "optical_frequencies_at_gamma_cm-1": [64, 65, 85, 101, 138, 148, 200, 206, 235, 272, 280, 288, 289, 315, 328, 406, 425, 441, 444, 469, 475], "highest_longitudinal_frequency_at_gamma_cm-1": 497, "frequencies_at_zone_boundary_cm-1": {"q = (1, 0, 0)": [51, 56, 68, 71, 74, 75, 121, 147, 183, 187, 209, 216, 244, 267, 283, 289, 321, 331, 401, 449, 464, 468, 474, 475], "q = (1/2, 1/2, 1/2)": [53, 57, 62, 65, 75, 79, 126, 150, 175, 194, 201, 232, 256, 270, 287, 290, 319, 335, 412, 429, 453, 462, 469, 477], "q = (1, 0, 1/2)": [57, 60, 70, 81, 85, 98, 117, 151, 180, 181, 218, 220, 240, 252, 292, 293, 322, 323, 401, 427, 452, 468, 469, 482], "q = (0, 0, 1/2)": [57, 64, 70, 80, 82, 97, 138, 145, 160, 175, 188, 223, 250, 280, 289, 296, 323, 327, 405, 433, 436, 460, 473, 483], "q = (1/2, 1/2, 0)": [58, 61, 68, 82, 84, 97, 125, 144, 175, 189, 193, 221, 247, 276, 286, 292, 311, 331, 408, 418, 448, 466, 475, 480]}, "dispersion_cm-1": {"(ζ, 0, 0)": {"ζ = 0": [0, 0, 0, 64, 65, 85, 102, 138, 148, 202, 206, 235, 272, 280, 289, 298, 315, 331, 406, 428, 441, 447, 469, 490], "ζ = 1/4*": [25, 25, 38, 64, 65, 84, 104, 137, 148, 201, 205, 237, 271, 277, 289, 294, 313, 333, 405, 430, 445, 450, 469, 489], "ζ = 1/2*": [44, 45, 60, 64, 67, 80, 115, 138, 148, 200, 203, 240, 264, 270, 286, 290, 314, 334, 403, 437, 454, 456, 469, 486], "ζ = 3/4*": [51, 55, 66, 69, 72, 76, 121, 147, 159, 196, 203, 235, 246, 267, 283, 290, 318, 333, 401, 445, 462, 465, 469, 481], "ζ = 1": [51, 56, 68, 71, 74, 75, 121, 147, 183, 187, 209, 216, 244, 267, 283, 289, 321, 331, 401, 449, 464, 468, 474, 475]}, "(0, ζ, 0)": {"ζ = 0": [0, 0, 0, 64, 65, 85, 101, 138, 154, 200, 207, 235, 277, 280, 288, 289, 315, 328, 408, 425, 442, 444, 475, 491], "ζ = 1/4*": [41, 44, 66, 69, 71, 88, 109, 140, 149, 196, 207, 224, 267, 284, 287, 292, 313, 328, 411, 417, 444, 451, 476, 489], "ζ = 1/2*": [55, 64, 65, 77, 91, 101, 122, 146, 160, 192, 210, 211, 247, 278, 289, 291, 310, 332, 406, 421, 451, 460, 476, 482], "ζ = 3/4*": [56, 62, 68, 73, 81, 85, 124, 147, 183, 189, 208, 214, 240, 267, 287, 289, 315, 334, 401, 441, 461, 466, 472, 476], "ζ = 1": [51, 56, 68, 71, 74, 75, 121, 147, 183, 187, 209, 216, 244, 267, 283, 289, 321, 331, 401, 449, 464, 468, 474, 475]}, "(0, 0, ζ)": {"ζ = 0": [0, 0, 0, 64, 65, 85, 101, 140, 148, 201, 206, 237, 272, 280, 289, 292, 315, 331, 406, 427, 441, 462, 469, 478], "ζ = 1/8*": [23, 28, 43, 65, 67, 85, 103, 139, 149, 197, 205, 237, 268, 280, 291, 293, 315, 331, 406, 428, 440, 461, 470, 479], "ζ = 1/4*": [41, 51, 64, 70, 78, 85, 113, 137, 151, 190, 199, 234, 260, 281, 291, 296, 316, 330, 405, 431, 438, 460, 472, 481], "ζ = 3/8*": [53, 64, 64, 76, 84, 93, 134, 137, 154, 182, 192, 227, 253, 280, 290, 296, 319, 329, 405, 432, 436, 460, 473, 482], "ζ = 1/2": [57, 64, 70, 80, 82, 97, 138, 145, 160, 175, 188, 223, 250, 280, 289, 296, 323, 327, 405, 433, 436, 460, 473, 483]}}, "density_of_states": {"bin_width_cm-1": 25, "percent_of_modes": [0, 1, 15, 9, 3, 5, 3, 7, 3, 5, 6, 10, 4, 4, 0, 0, 6, 5, 10, 5]}, "mean_frequency_cm-1": 247, "mean_frequency_by_element_cm-1": {"Cd": 100, "Si": 345, "As": 181, "P": 300}, "debye_temperature_of_the_mean_frequency_K": 473, "widest_gap_cm-1": 64, "branch_groups": [{"branches": 16, "range_cm-1": [0, 298], "kinetic_energy_percent": {"Cd": 37, "P": 33, "As": 17, "Si": 13}}, {"branches": 2, "range_cm-1": [310, 336], "kinetic_energy_percent": {"P": 69, "Si": 18, "As": 10}}, {"branches": 6, "range_cm-1": [400, 497], "kinetic_energy_percent": {"Si": 59, "P": 39}}], "zero_point_energy_meV_per_atom": 45.9, "vibrational_free_energy_meV_per_atom": {"50 K": 45, "100 K": 42, "200 K": 27, "298 K": 2, "600 K": -113, "1000 K": -324}, "vibrational_entropy_J_per_K_mol_atoms": {"50 K": 3.4, "100 K": 9.3, "200 K": 19.9, "298 K": 28.0, "600 K": 44.1, "1000 K": 56.6}, "isochoric_heat_capacity_J_per_K_mol_atoms": {"50 K": 5.8, "100 K": 11.6, "200 K": 18.7, "298 K": 21.6, "600 K": 24.0, "1000 K": 24.6}, "isochoric_specific_heat_at_298_K_J_per_g_K": 0.385, "mean_on_site_force_constant_N_per_m": {"Cd": 95, "Si": 227, "As": 179, "P": 188}, "rms_displacement_along_one_axis_at_298_K_Å": {"Cd": 0.111, "Si": 0.082, "As": 0.088, "P": 0.087}, "rms_displacement_along_one_axis_at_0_K_Å": {"Cd": 0.044, "Si": 0.048, "As": 0.041, "P": 0.049}, "rms_displacement_by_axis_at_298_K_Å": {"Cd": {"a": 0.116, "b": 0.108, "c": 0.107}, "Si": {"a": 0.081, "b": 0.083, "c": 0.083}, "As": {"a": 0.099, "b": 0.085, "c": 0.087}, "P": {"a": 0.087, "b": 0.086, "c": 0.085}}}, "structure": {"cell": {"a": 12.007, "b": 5.73, "c": 5.77, "beta": 118.15}, "sites": [["Cd", "4c", 0.1289, 0, 0.8713], ["Si", "4c", 0.1271, 0.4871, 0.3822], ["As", "2a", 0, 0.7016, 0], ["P", "2b", 0, 0.2861, 0.5], ["P", "4c", 0.2497, 0.2394, 0.2969]], "relaxed_in": "r²SCAN", "starting_structure": "a calculated one from the Open Quantum Materials Database"}, "ground_state": {"method": "r²SCAN", "program": "dft", "energy_above_hull_meV_per_atom": 3, "magnetic_order": "none"}, "notes_on_the_results": {"notes": ["For the interpolation, each force constant, apart from the dipoles' part, which is summed by Ewald's method, is shared among its pair's periodic images, with weights that fall as the seventh power of their distance, and the shares are then adjusted to meet Born and Huang's conditions of rotational invariance and zero stress. That leaves the modes at the superlattice's own wavevectors as they were calculated.", "The zone's boundary is listed only where a wave doubles the cell. The softest mode there has 74% of its kinetic energy on Cd and 20% on As.", "The dispersion's lines are in the reciprocal axes of the conventional cell, and run from Γ up to the wave that doubles the primitive cell. A point with * is interpolated, which is least sure for the lowest branches, and can make a real mode imaginary, or an imaginary one real. At ζ = 0 the longitudinal modes have their shift for that direction."]}, "run_times": {"this_property": ["r²SCAN single point, 27 runs (8 atoms, 128 k-points): 15 to 28 s each on 4 vCPUs (AMD EPYC), summing to 9.7 min.", "r²SCAN single point, 87 runs (16 atoms, 64 k-points): 9 to 22 s each on 16 vCPUs (AMD EPYC), summing to 21 min.", "r²SCAN DFPT permittivity and Born charges with their ground state (8 atoms, 96 k-points, further k-points of its own for the field's response): 41 s on 16 vCPUs (AMD EPYC).", "phonopy, phonon spectrum and thermal properties from given force constants (8 atoms): 3 s on 4 vCPUs (AMD EPYC).", "phonopy, phonon spectrum and thermal properties from given force constants (8 atoms): 12 s on 1 vCPU (Intel Xeon).", "phonopy, phonon density of states from given force constants (8 atoms): 5 s on 1 vCPU (Intel Xeon).", "phonopy, phonon dispersion from given force constants (8 atoms): 1 s on 1 vCPU (Intel Xeon).", "Together these used 6.5 vCPU-hours."]}}